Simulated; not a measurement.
{"material": "Pb(111) on NaCl(001) (rock salt structure)", "family": "metal films on oxides and halides", "design": {"metal": "Pb(111)", "substrate": "NaCl(001)"}, "interface": "Pb(111) on NaCl(001) (rock salt structure)", "metal_structure": "fcc", "model": "A clean film on a clean face, at 0 K. It is strained to a common cell with at least six of its atoms to a layer, and never to a smaller one or a multiple of that, even where the two lattices match, so it usually meets the face at many different sites. The work of adhesion is the work to part them, or twice the metal's surface energy if that is less. The contact angle follows from it by the Young–Dupré equation.", "method": "r²SCAN+rVV10 with PAW, in the DFT code. The learned potential PET-MAD searched for the face's reconstruction and the film's placing, and DFT relaxed the lowest that it found, with the ceramic's lower half held and the film's outer layers rigid. There is no dipole correction. Each material's crystal, the ceramic's surface energy and the metal's were calculated once beforehand, and aren't among this design's timed runs. The crystals are from the DFT code, and a surface energy whose method isn't given above is from the DFT code.", "check_against_measurements": {"summary": "The work of adhesion was compared with published wetting, mostly read at second hand (Harding 1970, Ogino 1973, Li 1992, Gladkikh 2015, and others). Nearly all is of liquid drops, whose works were divided by 0.78, the median ratio of the liquids' measured tensions to the calculated surface energies. On 46 pairs, changes were 0.73 J/m² off, against 0.84 for predicting none, but changes of substrate alone were no better than predicting none, and Fe, Co and Ni on silica came out about 1 J/m² too low. So the least change is supported only for a change of metal. A single contact angle, fitted to all pairs, does better, at 0.60. Pairs that reacted in the laboratory were left out, though some are allowed here, such as Ti on MgO. The angle was not scored, and the height and the barrier are unchecked. Three pairs that were found later, on Y₂O₃ and BaTiO₃, were missed by 0.4 to 0.6 J/m², and leave those figures nearly as they are. Only 16 of the listed crystals were compared, so the rest are unchecked, as are films of Sb, Bi and compounds.", "properties": {"work of adhesion": {"bar": "missed, with an error in a change of 0.73 J/m² where at most 0.45 was allowed, and 73% of signs right where 80% were needed", "least_change_taken_as_resolved": "0.8 J/m²"}}, "failed": {"a work of adhesion's change between two substrates": "an error in a change of 0.68 J/m², against a bar of 0.45 and 0.60 for predicting no change"}}, "work_of_adhesion_J_per_m2": 0.25, "work_to_part_J_per_m2": 0.25, "work_to_part_before_sides_relax_J_per_m2": 0.25, "work_to_part_by_PET_MAD_J_per_m2": 0.1, "given_back_as_sides_relax_J_per_m2": {"film": 0.0, "ceramic": 0.0}, "contact_angle_degrees": 118, "metal_surface_energy_J_per_m2": 0.47, "ceramic_surface_energy_mean_of_both_faces_J_per_m2": 0.27, "first_layer_above_highest_ceramic_atom_angstrom": 3.54, "first_layer_to_nearest_ceramic_atom": {"Pb–Na": {"least_angstrom": 3.65, "mean_angstrom": 3.94, "film_atoms": 12, "film_atoms_near_the_least": 7, "near_means_within_angstrom": 0.35}, "Pb–Cl": {"least_angstrom": 3.6, "mean_angstrom": 3.88, "film_atoms": 12, "film_atoms_near_the_least": 8, "near_means_within_angstrom": 0.35}}, "in_the_top_angstrom_of_a_cell_of_the_bare_face": "1 Cl and 1 Na", "area_angstrom2": 124.0, "film_principal_strains": [0.033, -0.0589], "angle_as_laid_between_film_shortest_in_plane_bond_and_face_shortest_repeat_degrees": 5.7, "k_mesh": [3, 2, 1], "electron_barrier_with_HSE06_edges_eV": 2.66, "ceramic_HSE06_gap_on_its_mesh_eV": 6.65, "barrier_range_over_the_middle_atoms_eV": 0.05, "barrier_definition": "The bulk's HSE06 conduction edge, lined up on the electrostatic potential at the slab's middle atoms, less the slab's r²SCAN+rVV10 Fermi level. The range is the span of those atoms' line-ups. That span is between single sites of a thin, relaxed slab, and isn't the mean's error. In 173 test designs the innermost atoms alone moved the mean by at most about 0.25 eV.", "structure_relaxed_by_PET_MAD": {"cell_angstrom": [[3.937, 7.873, 0.0], [-11.81, 7.873, 0.0], [0.0, 0.0, 29.198]], "elements": ["Na", "Na", "Na", "Na", "Na", "Na", "Na", "Na", "Cl", "Cl", "Cl", "Cl", "Cl", "Cl", "Cl", "Cl", "Na", "Na", "Na", "Na", "Na", "Na", "Na", "Na", "Cl", "Cl", "Cl", "Cl", "Cl", "Cl", "Cl", "Cl", "Na", "Na", "Na", "Na", "Na", "Na", "Na", "Na", "Cl", "Cl", "Cl", "Cl", "Cl", "Cl", "Cl", "Cl", "Pb", "Pb", "Pb", "Pb", "Pb", "Pb", "Pb", "Pb", "Pb", "Pb", "Pb", "Pb", "Pb", "Pb", "Pb", "Pb", "Pb", "Pb", "Pb", "Pb", "Pb", "Pb", "Pb", "Pb", "Pb", "Pb", "Pb", "Pb", "Pb", "Pb", "Pb", "Pb", "Pb", "Pb", "Pb", "Pb", "Pb", "Pb", "Pb", "Pb", "Pb", "Pb", "Pb", "Pb", "Pb", "Pb", "Pb", "Pb"], "positions_angstrom": [[-5.903, 9.842, 5.595], [-5.903, 13.779, 5.595], [-1.966, 5.905, 5.595], [-1.966, 9.842, 5.595], [-5.903, 5.905, 5.595], [-9.84, 9.842, 5.595], [1.97, 5.905, 5.595], [-1.966, 1.969, 5.595], [-7.872, 7.873, 5.5], [-7.872, 11.81, 5.5], [-3.935, 3.937, 5.5], [-3.935, 7.873, 5.5], [-3.935, 11.81, 5.5], [-11.808, 7.873, 5.5], [0.001, 3.937, 5.5], [0.001, 7.873, 5.5], [-7.873, 7.873, 8.342], [-7.873, 11.81, 8.342], [-3.937, 3.937, 8.342], [-3.937, 7.873, 8.342], [-3.937, 11.81, 8.342], [0.0, 0.0, 8.342], [0.0, 3.937, 8.342], [0.0, 7.873, 8.342], [-5.905, 9.842, 8.342], [-5.905, 13.778, 8.342], [-1.968, 5.905, 8.342], [-1.968, 9.842, 8.342], [-5.905, 5.905, 8.342], [-9.842, 9.842, 8.342], [1.968, 5.905, 8.342], [-1.968, 1.968, 8.342], [-5.893, 9.837, 11.078], [-5.887, 13.782, 11.075], [-1.948, 5.909, 11.068], [-1.953, 9.836, 11.067], [-5.894, 5.892, 11.072], [-9.83, 9.844, 11.074], [1.977, 5.905, 11.065], [-1.954, 1.973, 11.066], [-7.861, 7.873, 11.185], [-7.867, 11.816, 11.207], [-3.922, 3.941, 11.202], [-3.919, 7.868, 11.212], [-3.926, 11.803, 11.201], [-11.805, 7.873, 11.22], [0.014, 3.933, 11.187], [0.015, 7.877, 11.18], [-3.302, 4.709, 14.879], [0.309, 9.302, 14.903], [-0.014, 6.024, 14.898], [-6.252, 6.695, 14.928], [-2.644, 11.288, 14.89], [-2.973, 7.996, 14.855], [-9.205, 8.64, 14.904], [-5.596, 13.234, 14.931], [-5.922, 9.965, 14.932], [-12.146, 10.622, 14.877], [-8.538, 15.217, 14.827], [-8.865, 11.926, 14.835], [-1.985, 6.223, 17.672], [-2.313, 2.942, 17.676], [1.294, 7.534, 17.663], [-4.93, 8.189, 17.668], [-5.259, 4.91, 17.676], [-1.656, 9.504, 17.672], [-7.905, 10.162, 17.671], [-8.227, 6.879, 17.683], [-4.613, 11.469, 17.673], [-10.848, 12.126, 17.658], [-11.19, 8.846, 17.661], [-7.585, 13.442, 17.653], [-0.31, 7.726, 20.838], [-0.638, 4.445, 20.838], [-0.966, 1.165, 20.838], [-3.263, 9.694, 20.838], [-3.591, 6.413, 20.838], [-3.919, 3.133, 20.838], [-6.215, 11.662, 20.838], [-6.543, 8.382, 20.838], [-6.871, 5.101, 20.838], [-9.168, 13.63, 20.838], [-9.496, 10.35, 20.838], [-9.824, 7.07, 20.838], [-2.716, 4.664, 23.698], [0.893, 9.256, 23.698], [0.565, 5.976, 23.698], [-5.668, 6.632, 23.698], [-2.06, 11.225, 23.698], [-2.388, 7.944, 23.698], [-8.621, 8.6, 23.698], [-5.012, 13.193, 23.698], [-5.34, 9.913, 23.698], [-11.573, 10.569, 23.698], [-7.965, 15.161, 23.698], [-8.293, 11.881, 23.698]]}, "structure_relaxed_by_DFT": {"cell_angstrom": [[3.937, 7.873, 0.0], [-11.81, 7.873, 0.0], [0.0, 0.0, 29.198]], "elements": ["Na", "Na", "Na", "Na", "Na", "Na", "Na", "Na", "Cl", "Cl", "Cl", "Cl", "Cl", "Cl", "Cl", "Cl", "Na", "Na", "Na", "Na", "Na", "Na", "Na", "Na", "Cl", "Cl", "Cl", "Cl", "Cl", "Cl", "Cl", "Cl", "Na", "Na", "Na", "Na", "Na", "Na", "Na", "Na", "Cl", "Cl", "Cl", "Cl", "Cl", "Cl", "Cl", "Cl", "Pb", "Pb", "Pb", "Pb", "Pb", "Pb", "Pb", "Pb", "Pb", "Pb", "Pb", "Pb", "Pb", "Pb", "Pb", "Pb", "Pb", "Pb", "Pb", "Pb", "Pb", "Pb", "Pb", "Pb", "Pb", "Pb", "Pb", "Pb", "Pb", "Pb", "Pb", "Pb", "Pb", "Pb", "Pb", "Pb", "Pb", "Pb", "Pb", "Pb", "Pb", "Pb", "Pb", "Pb", "Pb", "Pb", "Pb", "Pb"], "positions_angstrom": [[-5.903, 9.842, 5.595], [-5.903, 13.779, 5.595], [-1.966, 5.905, 5.595], [-1.966, 9.842, 5.595], [-5.903, 5.905, 5.595], [-9.84, 9.842, 5.595], [1.97, 5.905, 5.595], [-1.966, 1.969, 5.595], [-7.872, 7.873, 5.5], [-7.872, 11.81, 5.5], [-3.935, 3.937, 5.5], [-3.935, 7.873, 5.5], [-3.935, 11.81, 5.5], [-11.808, 7.873, 5.5], [0.001, 3.937, 5.5], [0.001, 7.873, 5.5], [-7.873, 7.873, 8.342], [-7.873, 11.81, 8.342], [-3.937, 3.937, 8.342], [-3.937, 7.873, 8.342], [-3.937, 11.81, 8.342], [0.0, 0.0, 8.342], [0.0, 3.937, 8.342], [0.0, 7.873, 8.342], [-5.905, 9.842, 8.342], [-5.905, 13.778, 8.342], [-1.968, 5.905, 8.342], [-1.968, 9.842, 8.342], [-5.905, 5.905, 8.342], [-9.842, 9.842, 8.342], [1.968, 5.905, 8.342], [-1.968, 1.968, 8.342], [-5.904, 9.839, 11.093], [-5.9, 13.781, 11.095], [-1.967, 5.907, 11.097], [-1.97, 9.839, 11.097], [-5.908, 5.898, 11.095], [-9.84, 9.845, 11.098], [1.966, 5.906, 11.099], [-1.969, 1.97, 11.098], [-7.875, 7.875, 11.149], [-7.875, 11.815, 11.148], [-3.935, 3.936, 11.147], [-3.935, 7.869, 11.15], [-3.937, 11.806, 11.15], [-11.81, 7.875, 11.148], [0.001, 3.936, 11.148], [0.002, 7.874, 11.147], [-3.135, 4.667, 14.676], [0.469, 9.265, 14.685], [0.148, 5.987, 14.685], [-6.082, 6.645, 14.725], [-2.475, 11.232, 14.691], [-2.807, 7.947, 14.67], [-9.025, 8.611, 14.693], [-5.426, 13.206, 14.727], [-5.752, 9.927, 14.742], [-11.984, 10.582, 14.678], [-8.368, 15.176, 14.666], [-8.696, 11.893, 14.667], [-1.818, 6.177, 17.44], [-2.147, 2.895, 17.442], [1.46, 7.495, 17.441], [-4.766, 8.151, 17.453], [-5.099, 4.873, 17.445], [-1.494, 9.463, 17.44], [-7.74, 10.126, 17.454], [-8.061, 6.838, 17.457], [-4.442, 11.429, 17.457], [-10.681, 12.099, 17.444], [-11.014, 8.825, 17.448], [-7.412, 13.414, 17.452], [-0.479, 7.764, 20.476], [-0.807, 4.484, 20.476], [-1.135, 1.203, 20.476], [-3.431, 9.732, 20.476], [-3.759, 6.452, 20.476], [-4.087, 3.171, 20.476], [-6.384, 11.701, 20.476], [-6.712, 8.42, 20.476], [-7.04, 5.14, 20.476], [-9.336, 13.669, 20.476], [-9.664, 10.388, 20.476], [-9.992, 7.108, 20.476], [-2.885, 4.702, 23.336], [0.724, 9.295, 23.336], [0.396, 6.014, 23.336], [-5.837, 6.671, 23.336], [-2.228, 11.263, 23.336], [-2.557, 7.983, 23.336], [-8.79, 8.639, 23.336], [-5.181, 13.232, 23.336], [-5.509, 9.951, 23.336], [-11.742, 10.607, 23.336], [-8.133, 15.2, 23.336], [-8.461, 11.919, 23.336]]}, "run_times": ["search of a film's placings with PET-MAD (96 atoms): 45 s on 16 vCPUs (AMD EPYC).", "r²SCAN+rVV10 relaxation of a slab, 5 runs (48 to 96 atoms): 25 to 149 s each on 16 vCPUs (AMD EPYC, Intel Xeon).", "r²SCAN+rVV10 relaxation of a joined cell (96 atoms): 196 s on 16 vCPUs (AMD EPYC).", "r²SCAN+rVV10 relaxation of a bare slab, 2 runs (48 atoms): 35 to 44 s each on 16 vCPUs (AMD EPYC, Intel Xeon).", "r²SCAN+rVV10 relaxation of a bare film in the DFT code, 2 runs (48 atoms): 47 to 56 s each on 16 vCPUs (AMD EPYC).", "r²SCAN+rVV10 single point of a crystal (2 atoms): 5 s on 16 vCPUs (Intel Xeon).", "HSE06 single point of a crystal (2 atoms): 12 s on 16 vCPUs (Intel Xeon).", "r²SCAN+rVV10 single point of a joined cell (96 atoms): 49 s on 16 vCPUs (Intel Xeon)."]}